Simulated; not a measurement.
{"formula": "Na2PbSnS4", "space_group": "Pmn2_1", "property": "Bader charges", "method": {"name": "r²SCAN+rVV10, with Bader's analysis of the density", "program": "our DFT code", "known_error": "In our tests on over 100 crystals, our DFT code's and VASP's mean charges of an element differed by 0.01 e in the median, and by about 0.3 e at most, in perchlorates, where our DFT code's match a calculation with all the electrons."}, "notes": ["Sites are numbered by element in the order of the structure's list, and are given only where an element's atoms differ by 0.05 e or more.", "A Bader charge is not an oxidation state: in a salt it's usually smaller, and in an alloy it also counts how the atoms share the space.", "Our own script averages the atoms' charges, and gives any maximum of the density on a bond between two like atoms of a non-metal or metalloid to those atoms.", "The values leave out spin–orbit coupling.", "The remaining notes are on the crystal's structure and ground state.", "The gap in r²SCAN+rVV10 is typically 20 to 30% too narrow, by our tests."], "values": {"mean_charges_e": {"Na": 0.86, "Pb": 1.05, "Sn": 1.61, "S": -1.09}, "charges_of_unlike_sites_e": {"S1": -1.06, "S2": -1.07, "S3": -1.12}, "mean_basin_volumes_Å3": {"Na": 9.8, "Pb": 29.6, "Sn": 18.3, "S": 36.1}}, "structure": {"cell": {"a": 9.96, "b": 7.149, "c": 5.951}, "sites": [["Na", "4b", 0.2431, 0.1925, 0], ["Pb", "2a", 0, 0.7344, 0.0097], ["Sn", "2a", 0, 0.3456, 0.5612], ["S", "2a", 0, 0.3673, 0.9709], ["S", "2a", 0, 0.6747, 0.4717], ["S", "4b", 0.207, 0.1921, 0.4799]], "relaxed_in": "r²SCAN+rVV10", "starting_structure": "a calculated one from the Alexandria database"}, "ground_state": {"method": "r²SCAN+rVV10", "program": "our DFT code", "energy_above_hull_meV_per_atom": 69, "magnetic_order": "none"}, "run_times": {"this_property": ["Our DFT code, r²SCAN+rVV10 single point with Bader charges (16 atoms, 90 k-points): 31 s on 4 vCPUs (AMD EPYC)."]}}